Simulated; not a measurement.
{"formula": "Nb3Fe4B7", "space_group": "Cmcm", "property": "magnetic ground state among collinear orders", "method": {"name": "r²SCAN", "program": "dft", "known_error": "On metals of V to Ni other than oxides and halides in our tests, it told rightly whether a magnet has a net moment or is an antiferromagnet in 82 of 96, made strong magnets' net moments 14% too large on average, and gave moments to 13 of 22 that have no magnetic order. Its competing phases and elements may have used any of our builds. Put on one zero, their energies agreed within 0.13 meV per atom in nine of ten, but about one magnetic run in fifty ended in another state."}, "notes": ["The moments are spins alone, and a site's is that within a sphere whose radius is about 0.4 of its atom's shortest bond.", "A label such as Nb1 counts that element's sites, in the structure's order.", "The polarisation is averaged over about 0.1 eV.", "Moments that are too large can reverse the polarisation's sign, as they do in iron.", "r²SCAN puts the magnetic metals Cr, Fe and Co too low in energy beside many of their compounds, so one that has been made can seem unstable, most of all where that element is among its competing phases.", "In our tests r²SCAN made most magnetic metals' net moments too large, a few by over half. A weak moment can be several times too large, and even a large one may not be real."], "caution": "Some of these results are doubtful; see the notes after them.", "structure": {"cell": {"a": 3.162, "b": 18.496, "c": 9.015}, "sites": [["Nb", "4c", 0, 0.1955, 0.25], ["Nb", "8f", 0, 0.0801, 0.5526], ["Fe", "4c", 0, 0.041, 0.25], ["Fe", "4c", 0, 0.3465, 0.25], ["Fe", "8f", 0, 0.2995, 0.5021], ["B", "4c", 0, 0.4571, 0.25], ["B", "8f", 0, 0.2107, 0.6525], ["B", "8f", 0, 0.3926, 0.6499], ["B", "8f", 0, 0.4848, 0.5931]], "relaxed_in": "r²SCAN", "starting_structure": "a guess, made by putting other elements into another crystal's structure, and relaxing or resizing it with learned potentials"}, "values": {"magnetic_order": "ferromagnetic", "kind_of_order_is_decided_in_this_method": true, "net_moment_μB_per_formula_unit": 5.77, "magnetisation_T": 0.51, "site_moments_μB": {"Nb1": -0.08, "Fe1": 0.12, "Fe2": 1.56, "Fe3": 2.15, "B2": -0.05}, "spin_polarisation_at_fermi_level_percent": 2, "list_of_orders": [{"order": "parallel spins", "energy_meV_per_magnetic_atom": 0}, {"order": "spins opposed in none of the Fe3–Fe3 pairs at 2.42 Å, none of the Fe2–Fe3 pairs at 2.43 Å, none of the Fe2–Fe2 pairs at 5.96 Å and all of the Fe2–Fe3 pairs at 6.92 Å", "energy_meV_per_magnetic_atom": 5.6}, {"order": "spins opposed in none of the Fe3–Fe3 pairs at 2.42 Å, half of the Fe2–Fe3 pairs at 2.43 Å, none of the Fe2–Fe2 pairs at 5.96 Å and half of the Fe2–Fe3 pairs at 6.92 Å", "energy_meV_per_magnetic_atom": 30}, {"order": "spins opposed in all of the Fe3–Fe3 pairs at 2.42 Å, none of the Fe2–Fe3 pairs at 2.43 Å, all of the Fe2–Fe2 pairs at 5.96 Å and none of the Fe2–Fe3 pairs at 6.92 Å", "energy_meV_per_magnetic_atom": 183}]}, "ground_state": {"method": "r²SCAN", "program": "dft", "energy_above_hull_meV_per_atom": 28}, "notes_on_the_results": {"notes": ["By their coarse meshes of k-points, the list's energies can be several meV off.", "This is the lowest state found from 37 collinear starts. The list's distances and energies, per magnetic atom, are from rougher runs with fewer k-points, on the structure relaxed from parallel spins. With the two compared states relaxed and with the full k-points, the best other state lies 5.1 meV per magnetic atom higher. The list leaves out further states, from +36 up. The atoms that count as magnetic here are 3/4 of the Fe."]}}